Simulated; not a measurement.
{"formula": "C13H14CuN4O2S", "space_group": "P-1", "property": "band gap", "method": {"name": "HSE06, without phonons or spin–orbit coupling", "program": "dft", "known_error": "In our tests on nine magnetic oxides of copper, HSE06's gap was always wider than the measured one, by 1.4 eV on average."}, "notes": ["Coordinates of k are in the reciprocal axes of the conventional cell.", "The remaining notes are on the crystal's structure and ground state.", "r²SCAN binds monovalent Cu in oxides too weakly against divalent Cu and the metal, by about 0.1 eV for each Cu atom in our test against measurement. So it makes Cu₂O unstable against CuO and Cu, though the real one is stable.", "r²SCAN+rVV10 can choose the wrong magnetic order, or give one to a crystal that really has none."], "caution": "The crystal's structure or ground state is in some doubt; see the notes after the results.", "structure": {"cell": {"a": 7.841, "b": 9.367, "c": 9.897, "alpha": 92.58, "beta": 90.09, "gamma": 111.46}, "sites": [["Cu", "2i", 0.1269, 0.4648, 0.301], ["C", "2i", 0.0103, 0.6252, 0.1173], ["C", "2i", 0.0313, 0.2053, 0.0444], ["C", "2i", 0.0611, 0.9494, 0.3208], ["C", "2i", 0.0711, 0.2523, 0.5194], ["C", "2i", 0.11, 0.3209, 0.952], ["C", "2i", 0.1567, 0.8507, 0.9399], ["C", "2i", 0.2045, 0.6799, 0.1011], ["C", "2i", 0.2244, 0.5399, 0.7546], ["C", "2i", 0.251, 0.6462, 0.6472], ["C", "2i", 0.2752, 0.7954, 0.0103], ["C", "2i", 0.2967, 0.3863, 0.9169], ["C", "2i", 0.3545, 0.494, 0.8197], ["C", "2i", 0.4757, 0.0499, 0.6743], ["O", "2i", 0.2982, 0.619, 0.1754], ["O", "2i", 0.4004, 0.152, 0.7384], ["N", "2i", 0.05, 0.4787, 0.7893], ["N", "2i", 0.0911, 0.1629, 0.6136], ["N", "2i", 0.0982, 0.7518, 0.5068], ["N", "2i", 0.1016, 0.6634, 0.6076], ["H", "2i", 0.0104, 1.0315, 0.2777], ["H", "2i", 0.1177, 0.1578, 0.0977], ["H", "2i", 0.1176, 0.897, 0.2405], ["H", "2i", 0.1701, 0.0098, 0.3943], ["H", "2i", 0.2206, 0.1745, 0.6455], ["H", "2i", 0.2178, 0.9431, 0.8721], ["H", "2i", 0.3825, 0.7034, 0.6012], ["H", "2i", 0.3715, 0.9714, 0.6051], ["H", "2i", 0.3964, 0.3493, 0.9656], ["H", "2i", 0.422, 0.8445, 0.9948], ["H", "2i", 0.4022, 0.8876, 0.3824], ["H", "2i", 0.4973, 0.5408, 0.7919], ["H", "2i", 0.4868, 0.0175, 0.2511], ["H", "2i", 0.4957, 0.7559, 0.2282], ["S", "2i", 0.2719, 0.3667, 0.439]], "relaxed_in": "r²SCAN+rVV10", "starting_structure": "a measured one from the Crystallography Open Database"}, "values": {"band_gap_eV": 2.15, "gap_type": "indirect, but nearly direct", "valence_top_at": "zone-boundary point k = (0, 0.5, −0.5)", "conduction_bottom_at": "zone-boundary point k = (0.5, −0.5, 0.5)", "least_direct_gap_eV": 2.17, "least_direct_gap_at": "zone-boundary point k = (0.5, −0.5, 0.5)", "sizes_of_the_largest_moments_within_atomic_spheres_μB": {"Cu": 0.64}}, "ground_state": {"method": "r²SCAN+rVV10", "program": "dft", "energy_above_hull_meV_per_atom": 237, "band_gap_eV": 1.25, "magnetic_order": "antiferromagnetic", "kind_of_order_is_decided_in_this_method": false}, "notes_on_the_results": {"notes": ["The remaining notes are on the crystal's structure and ground state.", "The magnetic order is undecided, since the lowest states are too close to rank with confidence.", "The gap depends on the order: in r²SCAN+rVV10 and on the same k-points, another state, with a net moment of 1.0 μB per formula unit, has a gap that is 0.07 eV narrower."]}, "run_times": {"this_property": ["HSE06 single point with band energies (70 atoms, 12 k-points, bands at 6 k-points, spin-polarised): 2.1 min on 32 vCPUs (Intel Xeon)."]}}